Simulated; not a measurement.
{"material": "amorphous Hf₆₁La₃₁Zr₈ oxide", "nominal_atomic_percent": {"Hf": 21.44, "La": 10.9, "O": 64.85, "Zr": 2.81}, "how_its_cells_were_made": "The learned potential PET-MAD-S 1.6 cooled 6 melts of about 99 atoms (starting temperature 4200 to 4500 K) at 97 to 280 K/ps, with its pressure corrected to DFT's, to 45% of their starting temperature, and then to 300 K in a few ps. VASP, in r²SCAN+rVV10 without spin, then relaxed each glass's atoms and volume at 0 K. Springs kept the hot anions from pairing. So fast a quench leaves more disorder than a real glass has, and the composition may really crystallise or unmix.", "cell": "Number 4 of 6. One cell's values scatter about the glass's.", "atoms_in_the_cell": {"Hf": 21, "La": 12, "O": 66, "Zr": 3}, "structure": {"method": "A learned potential's quench, last relaxed in r²SCAN+rVV10 by our DFT code.", "cubic_cell_side_angstrom": 11.208, "positions_angstrom": {"Hf": [[5.12, 10.85, 0.34], [3.2, 0.67, 5.55], [0.93, 7.8, 3.69], [1.6, 2.88, 3.98], [8.28, 6.51, 7.16], [2.8, 2.9, 0.36], [8.53, 6.65, 10.46], [5.38, 10.5, 7.66], [6.97, 2.04, 6.57], [11.16, 9.14, 0.16], [8.22, 2.51, 0.98], [8.62, 7.34, 2.98], [6.25, 6.93, 4.86], [3.32, 5.66, 3.18], [11.15, 8.68, 6.61], [8.01, 10.65, 1.45], [10.76, 1.01, 10.83], [8.13, 4.06, 3.96], [4.79, 9.16, 3.19], [5.6, 5.02, 1.12], [9.42, 3.66, 9.24]], "La": [[5.31, 6.68, 9.06], [10.43, 1.29, 6.5], [3.32, 8.01, 6.38], [1.22, 6.22, 9.16], [5.64, 2.39, 9.63], [1.87, 11.11, 2.1], [5.47, 1.79, 2.99], [7.78, 10.06, 5.03], [2.2, 10.72, 9.03], [8.45, 10.04, 9.09], [11.2, 5.13, 5.9], [10.99, 4.98, 1.22]], "O": [[3.42, 10.41, 6.9], [1.96, 9.48, 10.93], [1.72, 1.22, 7.17], [3.61, 5.98, 7.52], [1.49, 1.26, 11.15], [6.27, 1.32, 0.54], [4.73, 8.66, 8.25], [10.87, 1.86, 8.92], [1.74, 6.29, 2.11], [8.05, 1.12, 2.51], [4.55, 4.06, 10.98], [1.41, 8.71, 7.91], [4.58, 5.71, 4.82], [4.62, 11.07, 9.62], [10.47, 6.65, 3.56], [8.34, 0.98, 5.53], [6.64, 6.14, 11.03], [1.18, 7.16, 5.68], [8.97, 6.47, 1.27], [6.3, 6.36, 6.78], [10.12, 5.43, 10.28], [10.07, 2.91, 0.01], [6.08, 10.62, 2.45], [10.8, 10.89, 1.21], [3.94, 9.39, 1.33], [1.98, 4.81, 4.44], [0.69, 7.22, 11.13], [0.28, 9.37, 4.73], [3.19, 2.25, 9.55], [8.8, 4.97, 5.63], [6.82, 9.86, 11.17], [3.52, 2.62, 4.98], [3.78, 1.17, 1.24], [1.56, 4.12, 10.46], [7.1, 9.69, 7.13], [5.32, 8.72, 5.19], [9.32, 8.53, 10.8], [8.23, 5.23, 8.66], [10.92, 10.45, 9.77], [1.05, 8.85, 1.99], [4.01, 3.98, 2.31], [5.39, 0.66, 5.98], [8.2, 7.64, 5.22], [7.79, 7.71, 8.82], [6.73, 0.8, 8.26], [9.88, 10.18, 6.98], [1.44, 2.99, 2.01], [9.33, 3.67, 2.43], [3.24, 6.89, 10.29], [10.26, 7.05, 7.33], [7.66, 3.37, 10.43], [6.52, 8.08, 3.1], [6.65, 3.03, 4.77], [8.85, 9.3, 2.7], [1.58, 0.89, 4.3], [2.2, 3.93, 7.08], [3.09, 7.87, 3.74], [5.43, 3.36, 7.35], [7.26, 5.75, 3.45], [11.07, 3.01, 4.91], [8.62, 2.67, 7.6], [3.8, 10.82, 3.89], [6.76, 3.62, 2.02], [11.12, 4.28, 8.13], [4.44, 6.59, 1.71], [8.73, 0.63, 11.1]], "Zr": [[4.01, 4.35, 6.34], [2.66, 7.72, 0.74], [1.52, 2.85, 8.58]]}}, "density": {"method": "The volume that VASP's r²SCAN+rVV10 gave after the learned potential's quench.", "known_error": "It was 4% from the measured density (root mean square) in 45 oxide glasses and dense films.", "g_per_cm3": 7.96}, "thermal_conductivity": {"method": "Calculated by the harmonic theory of Allen and Feldman, in r²SCAN+rVV10 without spin, by our plane-wave PAW DFT code. That relaxed the cell's atoms again at its volume, to 0.003 eV/Å, and found its force constants by perturbation theory, at 500 eV and Γ. They were interpolated to 4×4×4 wavevectors, with the long-ranged forces of the Born charges. A mode's diffusivity sums its couplings to the others by the heat flux, and we gave that sum's delta function a Gaussian's standard deviation of 1 meV, which is four spacings of the lower half of the modes. The modes have Bose–Einstein statistics, and the structure is frozen at every temperature. Anharmonicity, the long free paths of sound waves, any electrons' heat and a film's interfaces are left out.", "known_error": "It usually reads low, and it failed its check on films. For about 55 bulk oxide glasses at room temperature, it gave a median 0.8 of the measured value, and 0.65 to 1.1 for eight in ten. About a quarter of those were measured as diffusivities, which we multiplied by our own heat capacities. For 19 oxide and nitride films the median was 0.8 too, but that range was 0.5 to 1.6, and it predicted the changes between one laboratory's films no better than assuming none. In–Zn and In–Ga–Zn oxides read 0.45 to 0.75, and no oxide of Hf or Zr could be checked. Other temperatures are nearly unchecked, and the cold values can be much lower still, as Si₃N₄'s was at 100 K.", "at_300_k_w_per_m_k": 0.767, "along_x_y_and_z_at_300_k_w_per_m_k": [0.801, 0.74, 0.76], "by_temperature_w_per_m_k": {"100 K": 0.405, "150 K": 0.545, "200 K": 0.646, "250 K": 0.717, "300 K": 0.767, "400 K": 0.828, "500 K": 0.86, "600 K": 0.88}}, "dielectric_response": {"method": "Perturbation theory in r²SCAN+rVV10 by our DFT code, on a shifted 2×2×2 mesh, with the ions' part from the harmonic modes at Γ. One soft mode can dominate that part in a cell.", "known_error": "These weren't themselves checked against measurements. In 356 oxide cells both constants were a median 2% above those of a method in VASP, whose static constant erred by about 25% against measured oxides. That one was 1.6 to 1.8 times too high for five of nine films with much La or Zr, and only 0.4 to 0.6 of the four highest measured constants, those of Nb₂O₅, SrTa₂O₆, LaLuO₃ and a bismuth borate.", "electronic_dielectric_constant": 4.3, "static_dielectric_constant": 22.3, "mean_born_charges_e": {"Hf": 4.83, "La": 4.22, "O": -2.53, "Zr": 4.95}}, "notes_on_the_results": {"remarks": ["1 of the 6 melts showed Bragg peaks at first, and ended amorphous only when cooled again, faster."]}, "run_times": ["r²SCAN+rVV10 relaxation, perturbation theory with a field and Allen–Feldman sums in our DFT code (102 atoms): 884 s on 16 vCPUs (AMD EPYC)."]}